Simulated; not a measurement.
{"what": "the Hf 4f XPS line, atom by atom", "series": ["the Hf 4f line in this stack, by the atom's bonds and depth, with typical atoms of the commonest and the most unlike bondings", "the core lines of orthorhombic Hf₀.₅Zr₀.₅O₂(100) on amorphous Al₂O₃ and of stacks of the same bonding, by the share of Zr among Hf and Zr"], "stack": "orthorhombic HfO₂(100) on amorphous Al₂O₃", "model": "The clean cell has 285 atoms and is 11.3 × 11.3 Å in the plane. It repeats 13 Å of orthorhombic HfO₂ and 11 Å of amorphous Al₂O₃, with no vacuum. The periodic stack has 13 Å of orthorhombic HfO₂(100), at its own lattice, and 11 Å of amorphous Al₂O₃, with two abrupt interfaces and no hydrogen. The crystal's longest axis is normal to the interfaces, so it is polarised along them, and not across them. The glass was melted and quenched between the crystal's faces, with springs to keep the crystal whole, on the learned potential NEP89, and then annealed on the learned potential PET-MAD, while a restraint kept the layers from polarising along the normal. This one was chosen from 8 that r²SCAN relaxed, by their energies, gaps, built-in fields and odd coordinations. r²SCAN aged it by keeping whichever of 280 local disturbances lowered it, and relaxed its atoms and its period. It is one model of many possible local structures.", "method": "XPS binding energies by ΔSCF in VASP 6.6.1, with plane waves to 420 eV and PAW potentials, in the screened hybrid HSE06, the meta-GGA r²SCAN and the GGA PBEsol, each self-consistent. A binding energy is the total energy with one core electron taken from one atom, less the ground state's, with the atoms held. The valence electrons relax about the hole. The hole is spherical and has no spin, and the other core electrons are frozen, so there are no multiplets, spin–orbit splittings, satellites or widths. The structures were relaxed beforehand in our DFT code's HSE06. The runs have the one k-point (¼, ¼, ¼). The electron leaves the cell, and the hole's periodic images are removed by this study's own solution of Komsa and Pasquarello's model, with the layers' calculated optical permittivities. That leaves a lone hole at its nearest interface, with the thick layer on each side going on for ever, and with any layer of under 8.5 Å between them as it is. No layer has free carriers. The PAW files are Al_GW, Hf_sv_GW and O. VASP's warning from BRMIX comes once, as a charged cell's run starts from neutral atoms' densities, and is harmless there. Where mixing didn't settle, a run went on by direct minimisation, and any error from FEXCP is that first try's.", "known_errors": "Against measurements, this study's HSE06 values (r²SCAN's at metals) were off on average by 0.32 eV (28.4%) in 55 shifts of atoms at interfaces or defects (with the right sign in 50 of the 51 of 0.3 eV or more), 0.33 eV (12.1%) in 16 shifts between layers (with the right sign in 16 of the 16 of 0.3 eV or more) and 0.42 eV (42% of a typical shift of 1 eV) in 38 lines counted from another element's or from a metal's Fermi level. Our marks are 25% with nine right signs in ten for each of the first two groups, and 0.5 eV for the third. By those, the first misses. Without GeO₂'s values, whose miss led us to change Ge's PAW file, the first group was 0.29 eV (26.6%) off, and the first misses. 49 more measured values have no calculated one. A measured peak's assignment to a bonding is itself often inferred, and some were measured on another shell, as Ga's and Ge's 3d. As a test of the frozen core, HSE06's shifts between gas molecules were set against all-electron ΔSCF in PySCF: Hf 4f was, on average over 3 shifts, 0.29 eV (21%) too large. In r²SCAN, a cell of twice the area moved six shifts in three clean stacks by up to 0.04 eV (4% of a shift of 1 eV), and a 4 × 4 mesh of k-points by up to 0.01. A shift between two layers includes this model's interface dipole. Its error can only be judged from the band offsets, which have the functional's own error too. In our DFT code's HSE06 its barrier for electrons from orthorhombic HfO₂ into amorphous Al₂O₃, as a mean over its interfaces, is 0.45 eV (164%) under the difference of their measured barriers on Si, and has the opposite sign, so which side's band edge is the higher is probably wrong here.", "conventions": "A shift is positive where the binding energy is higher, and counts from a layer's mean line in the clean stack: Hf 4f from that of the orthorhombic HfO₂. A mean line is that of the layer's regular inner atoms, with their mean initial state and the mean screening of up to three of them. A shift's initial-state part is that of the core's Kohn–Sham level in the ground state, and its final-state part is the rest, which comes from how the hole is screened. Where both layers have an element, each atom's shift counts from the layer in which it lies. No shift between the two layers is given, since this model's interface dipole is probably far from a real stack's. Each binding energy is calculated as a difference from the same line in a gas. A shift uses no measured value. The valence edge of orthorhombic HfO₂ is its bulk's, at the layer's middle in the clean stack, in each functional's own bands, and a crystal's includes spin–orbit coupling. Its distance from this cell's last filled level is our DFT code's, with r²SCAN's for PBEsol. A measurement from the Fermi level is higher by that level's height over the edge. An IAO charge is an atom's charge in our DFT code's intrinsic atomic orbitals, in HSE06, without the hole. Atoms keep their numbers in the clean stack. A depth counts from the plane that divides two layers, which an interface's own atoms can lie on either side of. Interface 1 is orthorhombic HfO₂(100) under amorphous Al₂O₃. Interface 2 is orthorhombic HfO₂(100) over amorphous Al₂O₃.", "mean_lines": [{"line": "Hf 4f", "layer": "orthorhombic HfO₂", "inner_atoms": 30, "of_which_a_hole_counts_in_the_mean": 3, "shift_eV": "the zero", "Hf 4f binding energy from the valence edge of orthorhombic HfO₂, less that of gaseous HfF₄ from the vacuum, eV": {"HSE06": -11.66, "r²SCAN": -10.82, "PBEsol": -10.54}, "standard_deviation_of_their_initial_state_shifts_in_PBEsol_eV": 0.09, "slope_of_the_layer's_initial_state_shifts_along_z_in_PBEsol_eV_per_nm": 0.12, "part of the line that is screening by the other layers, in the continuum model, eV": 0.03}], "atoms_with_a_hole": [{"atom": "Hf30", "place": "6.4 Å into the orthorhombic HfO₂ from interface 1", "bonds_angstrom": {"O52": 2.04, "O63": 2.093, "O64": 2.098, "O58": 2.129, "O81": 2.149, "O73": 2.268, "O72": 2.281}, "iao_charge": 1.56, "Hf 4f shift, eV": {"HSE06": 0.02, "r²SCAN": 0.02, "PBEsol": 0.02}, "parts_of_PBEsol's_shift_eV": {"initial_state": 0.02, "final_state": 0.0}}, {"atom": "Hf29", "place": "6.4 Å into the orthorhombic HfO₂ from interface 1", "bonds_angstrom": {"O59": 2.027, "O67": 2.101, "O51": 2.126, "O70": 2.14, "O90": 2.151, "O80": 2.232, "O78": 2.278}, "iao_charge": 1.56, "Hf 4f shift, eV": {"HSE06": 0.04, "r²SCAN": 0.04, "PBEsol": 0.04}, "parts_of_PBEsol's_shift_eV": {"initial_state": 0.04, "final_state": 0.0}}, {"atom": "Hf44", "place": "1.6 Å into the orthorhombic HfO₂ from interface 1", "bonds_angstrom": {"O138": 2.006, "O125": 2.008, "O278": 2.039, "O96": 2.089, "O102": 2.1, "O119": 2.143}, "iao_charge": 1.52, "Hf 4f shift, eV": {"HSE06": -0.3, "r²SCAN": -0.29, "PBEsol": -0.28}, "parts_of_PBEsol's_shift_eV": {"initial_state": -0.43, "final_state": 0.15}}, {"atom": "Hf5", "place": "1.2 Å into the orthorhombic HfO₂ from interface 2", "bonds_angstrom": {"O121": 1.954, "O136": 1.99, "O116": 2.065, "O213": 2.147, "O135": 2.167, "O101": 2.555, "O98": 2.808}, "iao_charge": 1.61, "Hf 4f shift, eV": {"HSE06": -0.12, "r²SCAN": -0.14, "PBEsol": -0.13}, "parts_of_PBEsol's_shift_eV": {"initial_state": -0.22, "final_state": 0.09}}, {"atom": "Hf23", "place": "6.4 Å into the orthorhombic HfO₂ from interface 2", "bonds_angstrom": {"O60": 2.037, "O63": 2.094, "O84": 2.1, "O56": 2.13, "O67": 2.138, "O80": 2.259, "O73": 2.263}, "iao_charge": 1.55, "Hf 4f shift, eV": {"HSE06": -0.1, "r²SCAN": -0.1, "PBEsol": -0.09}, "parts_of_PBEsol's_shift_eV": {"initial_state": -0.09, "final_state": 0.0}}], "agreement_of_the_functionals_on_those_shifts": {"margin": 0.1, "all methods": {"on_each_atom's_sign": {"agree": 2, "disagree": 0, "too_close_to_tell": 3}, "on_each_pair's_order": {"agree": 8, "disagree": 0, "too_close_to_tell": 2}}, "r²SCAN against HSE06": {"on_each_atom's_sign": {"agree": 2, "disagree": 0, "too_close_to_tell": 3}, "on_each_pair's_order": {"agree": 8, "disagree": 0, "too_close_to_tell": 2}, "mean_difference": -0.002, "mean_absolute_difference_as_percent_of_the_mean_size": 5.2, "mean_absolute_difference_in_changes_between_atoms_as_percent_of_their_mean_size": 7.3}, "PBEsol against HSE06": {"on_each_atom's_sign": {"agree": 2, "disagree": 0, "too_close_to_tell": 3}, "on_each_pair's_order": {"agree": 8, "disagree": 0, "too_close_to_tell": 2}, "mean_difference": 0.004, "mean_absolute_difference_as_percent_of_the_mean_size": 6.9, "mean_absolute_difference_in_changes_between_atoms_as_percent_of_their_mean_size": 8.5}}, "PBEsol's initial-state shifts of all the Hf atoms, with no hole": [{"layer": "orthorhombic HfO₂", "bonded_to": "six O", "atoms": 2, "mean_eV": -0.34, "range_eV": [-0.43, -0.25]}, {"layer": "orthorhombic HfO₂", "bonded_to": "seven O", "atoms": 48, "mean_eV": -0.03, "range_eV": [-0.56, 0.48]}], "median minutes for one hole on 32 CPUs, with each functional starting from the last one's orbitals": {"PBEsol": 7.1, "r²SCAN": 6.2, "HSE06": 50.5}, "run_times": ["single points of the ground state in VASP, in PBEsol, then r²SCAN, then HSE06 (285 atoms): 4,843 s on 32 vCPUs (AMD EPYC).", "single points with a core hole in VASP, in PBEsol, then r²SCAN, then HSE06, 5 runs (285 atoms): 3,280 to 4,206 s each on 32 vCPUs (AMD EPYC, Intel Xeon)."]}